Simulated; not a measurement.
{"formula": "Sr2ZnP2", "space_group": "Ibam", "property": "point defect", "of": {"defect": "Sr on Zn's site"}, "method": {"name": "r²SCAN+rVV10 supercell at one k-point, searched from several starting structures in PBEsol, corrected for its size, and set against HSE06's band edges", "program": "VASP 6.6.1, with our DFT code for the band edges and the permittivity, and pydefect 0.10.1 for the correction"}, "notes": ["Charges from +2 to −2 were calculated, in a supercell of 50 atoms whose images lie 11.6 Å apart. There, at one mean-value k-point, away from Γ, VASP relaxed twelve defect structures with PBEsol, and then, with r²SCAN+rVV10, the best at each charge that the defect held. A relaxation stops, often at its first step in the second functional, once it is predicted to gain under 4 meV more in the first or 8 meV in the second, and that gain is counted. One that runs out of steps may have up to 50 meV left. The size correction (after Kumagai and Oba) uses a static permittivity of 14 to 21 by axis.", "An electron that might trap itself beside it wasn't sought. Only the nearest neighbours are listed, so longer bonds may be left out."], "caution": "The crystal's structure or ground state is in some doubt; see the notes after the results.", "values": {"host_band_gap_eV": 1.4, "stable_charges": [0], "transition_levels": [], "formation_energy_with_fermi_level_at_valence_band_top_eV": {"0": 1.58}, "formation_energy_with_fermi_level_in_mid_gap_eV": 1.58, "growth_for_these_energies": {"favours_the_defect": "most", "chemical_potentials_from_elements_at_0_K_eV": {"Sr": -0.9, "Zn": -0.17}, "in_equilibrium_with": ["solid Sr₃P₂ from the Materials Project"]}, "opposite_growth": {"chemical_potentials_from_elements_at_0_K_eV": {"Sr": -1.55, "Zn": -0.11}, "in_equilibrium_with": ["solid SrZn₂P₂ from the Materials Project"], "adds_to_formation_energy_eV": 0.69}}, "structure": {"cell": {"a": 6.443, "b": 12.456, "c": 6.173}, "sites": [["Sr", "8j", 0.1912, 0.3594, 0], ["Zn", "4a", 0, 0, 0.25], ["P", "8j", 0.2089, 0.1109, 0]], "relaxed_in": "r²SCAN+rVV10", "starting_structure": "a calculated one from the Open Quantum Materials Database"}, "ground_state": {"method": "r²SCAN+rVV10", "program": "our DFT code", "energy_above_hull_meV_per_atom": 0, "magnetic_order": "none"}, "notes_on_the_results": {"notes": ["Aligned by the mean electrostatic potential, HSE06's valence-band top lies 0.27 eV below r²SCAN+rVV10's, and its conduction-band bottom 0.14 eV above r²SCAN+rVV10's, whose gap is 0.99 eV with the supercell's settings. Unless it is said below, a deep level stays put while those edges move, so its depth changes by that edge's shift.", "The defect is neutral at every Fermi level, with no level in the gap.", "At a charge of 0, it has 4 P at 2.76 Å, 2 Zn at 3.16 Å and 4 Sr at 3.21 Å, where Zn had 4 P at 2.47 Å, 4 Sr at 3.07 Å and 2 Zn at 3.09 Å.", "The remaining notes are on the crystal's structure and ground state.", "At its size, the gap in r²SCAN+rVV10 is typically 20 to 40% too narrow, by our tests, and can be under half the real one."], "on_the_method": {"known_error": "This sort of defect wasn't checked systematically, but donors' levels deeper than 0.1 eV were 0.4 eV from measured ones on average, and anion vacancies' 0.6 eV; formation energies were 0.5 eV off for Schottky and Frenkel pairs, nearly all in halides, and a like calculation of neutral oxygen vacancies was 0.8 eV off."}}, "run_times": {"this_property": ["Our DFT code, r²SCAN single point, 2 runs (10 atoms): 10 s (36 k-points) and 14 s (147 k-points) on 4 vCPUs (AMD EPYC).", "Our DFT code, r²SCAN single point with band energies, 2 runs (10 atoms, 36 k-points): 8 s (bands at 8 k-points) and 21 s (bands at 63 k-points) on 4 vCPUs (AMD EPYC).", "Our DFT code, HSE06 single point with band energies (10 atoms, 75 k-points, bands at 1 k-point): 2.1 min on 16 vCPUs (Intel Xeon).", "Our DFT code, r²SCAN single point with band energies (10 atoms, 75 k-points, bands at 4 k-points): 10 s on 4 vCPUs (Intel Xeon).", "Our DFT code, r²SCAN DFPT Γ-point phonons, permittivity and Born charges with their ground state (10 atoms, 96 k-points, further k-points of its own for the field's response): 40 s on 16 vCPUs (Intel Xeon).", "pydefect, finite-size charge corrections, 10 runs: 1 s each on 4 vCPUs (AMD EPYC), summing to 10 s.", "Its runs, timed or not, include those on the perfect crystal, and any on an element, but not those behind its hull of competing phases."]}}